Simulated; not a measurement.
{"what": "the As 3d, Si 2p and O 1s XPS lines at a defect", "defect": "a dangling bond on Si, backed by three Si (a model of the Pb1 centre)", "passivant": "As in place of the Si", "place": "0.7 Å into the Si from interface 2, Si(001) under SiO₂", "stack": "SiO₂ on Si(001)", "series": ["XPS lines: one dangling bond's passivants (at H136, a dangling bond on Si, backed by three Si (a model of the Pb1 centre)) in a stack of SiO₂ on Si(001), by the passivant", "XPS lines: As in place of the Si on the dangling bonds in a stack of SiO₂ on Si(001)"], "model": "The clean cell has 258 atoms and is 12.2 × 12.2 Å in the plane. It repeats 18 Å of Si and 12 Å of amorphous SiO₂, with no vacuum. In the plane the Si has r²SCAN's lattice constant (a = 5.444 Å). The film is one small, fully bonded network of about 2.3 g/cm³, which stands in for the glass. The channel's atoms with one, two and three bonds to O number 2, 6 and 2 at interface 1, and 4, 5 and 2 at interface 2. The cell is one of 48 networks that were annealed by switching bonds under a model of springs, with six H atoms on chosen sorts of site. The learned potential PET-MAD relaxed the lowest, and r²SCAN chose among eight for a low energy, a clean gap, a small field in the channel and a usual density. The cell was aged until 47 anneals and pushes with PET-MAD proposed nothing that r²SCAN put 0.01 eV lower. r²SCAN then relaxed its atoms and its period. A real interface has many local structures, and this is only one.", "method": "XPS binding energies by ΔSCF in VASP 6.6.1, with plane waves to 420 eV and PAW potentials, in the screened hybrid HSE06, the meta-GGA r²SCAN and the GGA PBEsol, each self-consistent. A binding energy is the total energy with one core electron taken from one atom, less the ground state's, with the atoms held. The valence electrons relax about the hole. The hole is spherical and has no spin, and the other core electrons are frozen, so there are no multiplets, spin–orbit splittings, satellites or widths. The structures were relaxed beforehand in our DFT code's HSE06. The runs have the one k-point (¼, ¼, ¼). The electron leaves the cell, and the hole's periodic images are removed by this study's own solution of Komsa and Pasquarello's model, with the layers' calculated optical permittivities. That leaves a lone hole at its nearest interface, with the thick layer on each side going on for ever, and with any layer of under 8.5 Å between them as it is. No layer has free carriers. The defect has the lowest form that a search found near its site, from starts that were built by rule or proposed by learned potentials. It's named as it was built, and its bonds show what it became. Only a few of the added and near atoms have a hole. Most near ones were picked for a bond to an added atom or for the largest change of their potential in our DFT code, so they aren't typical. Each charge has the spin that a search for lower electronic states found in our DFT code, and keeps it with the hole. Of the charges that stayed at the defect, those given are up to three that HSE06 has lowest as the Fermi level crosses the gap of Si, with the one at its top, and the neutral one of a bare O vacancy. None under −4 was tried, and those over +4 only for some impurities and added protons. The defect's own images are removed by that model too, with static permittivities, and its cell is lined up with the clean stack at the far atoms. The PAW files are As_GW, H, O and Si_GW. VASP's warning from BRMIX comes once, as a charged cell's run starts from neutral atoms' densities, and is harmless there. Where mixing didn't settle, a run went on by direct minimisation, and any error from FEXCP is that first try's.", "known_errors": "Against measurements, this study's HSE06 values (r²SCAN's at metals) were off on average by 0.32 eV (28.4%) in 55 shifts of atoms at interfaces or defects (with the right sign in 50 of the 51 of 0.3 eV or more), 0.33 eV (12.1%) in 16 shifts between layers (with the right sign in 16 of the 16 of 0.3 eV or more) and 0.42 eV (42% of a typical shift of 1 eV) in 38 lines counted from another element's or from a metal's Fermi level. Our marks are 25% with nine right signs in ten for each of the first two groups, and 0.5 eV for the third. By those, the first misses. Without GeO₂'s values, whose miss led us to change Ge's PAW file, the first group was 0.29 eV (26.6%) off, and the first misses. 49 more measured values have no calculated one. A measured peak's assignment to a bonding is itself often inferred, and some were measured on another shell, as Ga's and Ge's 3d. Of the shifts in the first two groups, As's 2 were 0.53 eV (54%) off; Si's 36 were 0.20 eV (10.8%) off; O's 12 were 0.50 eV (32.1%) off. As a test of the frozen core, HSE06's shifts between gas molecules were set against all-electron ΔSCF in PySCF: As 3d was, in one shift, 0.16 eV (4%) too large; Si 2p was, on average over 5 shifts, 0.26 eV (12%) too large; O 1s was, on average over 15 shifts, 0.02 eV (1%) off. In r²SCAN, a cell of twice the area moved six shifts in three clean stacks by up to 0.04 eV (4% of a shift of 1 eV), and a 4 × 4 mesh of k-points by up to 0.01. A shift between two layers includes this model's interface dipole. Its error can only be judged from the band offsets, which have the functional's own error too. In our DFT code's HSE06 its barrier for holes from Si into amorphous SiO₂, as a mean over its interfaces, is 0.74 eV (17%) under the median of 4 laboratories' measurements. Over this study's defects the size checks average 0.02, 0.03 and 0.07 eV at charges 0, ±1 and ±2 (about 9, 3 and 6% of the initial-state changes), though far-reaching forms have none. At ±3 and ±4, where few have one, the correction for the defect's images averages 0.4 eV (25%). No higher charge has one, so those are the least sure. ", "conventions": "A shift is positive where the binding energy is higher, and counts from a layer's mean line in the clean stack: Si 2p from that of the Si and O 1s from that of the amorphous SiO₂. A mean line is that of the layer's regular inner atoms, with their mean initial state and the mean screening of up to three of them. A shift's initial-state part is that of the core's Kohn–Sham level in the ground state, and its final-state part is the rest, which comes from how the hole is screened. Each binding energy is calculated as a difference from the same line in a gas, and put on an absolute scale by the measured Si 2p at 107.3 eV in SiH₄ (as given in Ozaki, arXiv:1607.05544, 2016) and O 1s at 539.9 eV in H₂O (as given in Huang, J. Chem. Theory Comput., 20, 7990, 2024). A shift uses no measured value. The valence edge of Si is its bulk's, at the layer's middle in the clean stack, in each functional's own bands, and a crystal's includes spin–orbit coupling. Its distance from this cell's last filled level is our DFT code's, with r²SCAN's for PBEsol. A measurement from the Fermi level is higher by that level's height over the edge. An IAO charge is an atom's charge in our DFT code's intrinsic atomic orbitals, in HSE06, without the hole. Atoms keep their numbers in the clean stack. A depth counts from the plane that divides two layers, which an interface's own atoms can lie on either side of. Both interfaces are Si(001) under SiO₂. Added atoms follow the last. A change is an atom's binding energy with the defect, less its own in the clean stack. Places in Å count from the defect's centre, with z across the layers.", "mean_lines_of_the_clean_stack": [{"line": "Si 2p", "layer": "Si", "inner_atoms": 90, "of_which_a_hole_counts_in_the_mean": 1, "shift_eV": "the zero", "Si 2p binding energy from the valence edge of Si, eV": {"HSE06": 99.15, "r²SCAN": 99.29, "PBEsol": 99.62}, "standard_deviation_of_their_initial_state_shifts_in_PBEsol_eV": 0.07, "slope_of_the_layer's_initial_state_shifts_along_z_in_PBEsol_eV_per_nm": 0.03, "part of the line that is screening by the other layers, in the continuum model, eV": 0.02}, {"line": "Si 2p", "layer": "amorphous SiO₂", "inner_atoms": 23, "of_which_a_hole_counts_in_the_mean": 3, "shift_eV": {"HSE06": 4.09, "r²SCAN": 4.21, "PBEsol": 3.82}, "Si 2p binding energy from the valence edge of Si, eV": {"HSE06": 103.24, "r²SCAN": 103.5, "PBEsol": 103.43}, "standard_deviation_of_their_initial_state_shifts_in_PBEsol_eV": 0.13, "slope_of_the_layer's_initial_state_shifts_along_z_in_PBEsol_eV_per_nm": 0.11, "part of the line that is screening by the other layers, in the continuum model, eV": -0.22}, {"line": "O 1s", "layer": "amorphous SiO₂", "inner_atoms": 42, "of_which_a_hole_counts_in_the_mean": 3, "shift_eV": "the zero", "O 1s binding energy from the valence edge of Si, eV": {"HSE06": 532.3, "r²SCAN": 532.63, "PBEsol": 532.79}, "standard_deviation_of_their_initial_state_shifts_in_PBEsol_eV": 0.1, "slope_of_the_layer's_initial_state_shifts_along_z_in_PBEsol_eV_per_nm": 0.11, "part of the line that is screening by the other layers, in the continuum model, eV": -0.22}], "the_same_atoms_in_the_clean_stack": [{"atom": "Si17", "place": "2.0 Å into the Si from interface 2", "bonds_angstrom": {"Si28": 2.343, "Si7": 2.349, "Si4": 2.359, "Si23": 2.392}, "iao_charge": -0.1, "Si 2p shift, eV": {"HSE06": -0.06, "r²SCAN": -0.07, "PBEsol": -0.07}, "parts_of_PBEsol's_shift_eV": {"initial_state": -0.18, "final_state": 0.11}}, {"atom": "O135", "place": "0.5 Å into the Si from interface 2", "bonds_angstrom": {"Si8": 1.61, "Si20": 1.656}, "bond_angles_degrees": [133], "iao_charge": -0.9, "O 1s shift, eV": {"HSE06": -1.54, "r²SCAN": -1.53, "PBEsol": -1.49}, "parts_of_PBEsol's_shift_eV": {"initial_state": -0.16, "final_state": -1.33}}], "with_the_defect": [{"charge": "0", "net_spin_moment_mu_B": 0, "Fermi levels at which our DFT code's HSE06 has it lowest of the charges that stayed at the defect, in eV over the valence edge of Si where that layer comes nearest, in a gap of 1.13 eV": [0.0, 1.13], "place": "0.5 Å into the Si from interface 2", "new_bonds_angstrom": {"Si8–As259": 2.43, "Si16–As259": 2.42, "Si17–As259": 2.39}, "atoms_with_a_hole": [{"atom": "As259", "which": "added", "place": "0.5 Å into the Si from interface 2", "bonds_angstrom": {"Si17": 2.393, "Si16": 2.417, "Si8": 2.425}, "bond_angles_degrees": [101, 102, 102], "iao_charge": -0.25, "As 3d binding energy from the valence edge of Si, less that of gaseous AsH₃ from the vacuum, eV": {"HSE06": -8.21, "r²SCAN": -8.06, "PBEsol": -7.8}}, {"atom": "Si17", "which": "bonded to the added As", "place": "1.9 Å into the Si from interface 2", "bonds_angstrom": {"Si28": 2.339, "Si4": 2.37, "As259": 2.393, "Si23": 2.4}, "iao_charge": -0.01, "Si 2p shift, eV": {"HSE06": 0.21, "r²SCAN": 0.2, "PBEsol": 0.17}, "parts_of_PBEsol's_shift_eV": {"initial_state": 0.1, "final_state": 0.07}, "change_eV": {"HSE06": 0.27, "r²SCAN": 0.27, "PBEsol": 0.24}, "parts_of_PBEsol's_change_eV": {"initial_state": 0.28, "final_state": -0.04}}, {"atom": "O135", "which": "3.4 Å from the defect's centre", "place": "0.6 Å into the Si from interface 2", "bonds_angstrom": {"Si8": 1.604, "Si20": 1.656}, "bond_angles_degrees": [136], "iao_charge": -0.9, "O 1s shift, eV": {"HSE06": -1.48, "r²SCAN": -1.47, "PBEsol": -1.44}, "parts_of_PBEsol's_shift_eV": {"initial_state": -0.11, "final_state": -1.33}, "change_eV": {"HSE06": 0.06, "r²SCAN": 0.07, "PBEsol": 0.05}, "parts_of_PBEsol's_change_eV": {"initial_state": 0.05, "final_state": 0.0}}], "near_atoms_angstrom": {"As259": [0.0, 0.0, 0.0], "Si17": [-0.81, 1.69, 1.48], "Si16": [0.26, -1.89, 1.49], "Si8": [2.3, 0.71, -0.3], "O235": [2.58, 1.04, -1.86], "O135": [3.35, -0.45, 0.09], "O134": [2.8, 1.96, 0.56], "O209": [1.49, -2.17, -2.25], "O191": [0.78, 0.1, -3.49], "O205": [0.61, 2.57, -2.54], "Si160": [1.6, 1.44, -3.08], "Si27": [2.07, -1.43, 2.91], "Si28": [0.84, 2.34, 3.01], "Si6": [0.5, -3.87, 0.23], "Si4": [-1.65, 3.54, 0.26], "Si23": [-2.78, 1.03, 2.69], "Si25": [-1.64, -2.5, 2.78]}, "PBEsol's initial-state changes of the near atoms' lines, with no hole, eV": {"Si17 2p": 0.28, "Si16 2p": 0.27, "Si8 2p": 0.21, "O235 1s": 0.0, "O135 1s": 0.05, "O134 1s": 0.05, "O209 1s": -0.02, "O191 1s": -0.02, "O205 1s": -0.01, "Si160 2p": 0.0, "Si27 2p": -0.04, "Si28 2p": -0.04, "Si6 2p": 0.01, "Si4 2p": 0.01, "Si23 2p": 0.02, "Si25 2p": 0.03}}], "agreement_of_the_functionals_on_the_changes": {"margin": 0.1, "all methods": {"on_each_atom's_sign": {"agree": 1, "disagree": 0, "too_close_to_tell": 1}, "on_each_pair's_order": {"agree": 1, "disagree": 0}}, "r²SCAN against HSE06": {"on_each_atom's_sign": {"agree": 1, "disagree": 0, "too_close_to_tell": 1}, "on_each_pair's_order": {"agree": 1, "disagree": 0}, "mean_difference": 0.005, "mean_absolute_difference_as_percent_of_the_mean_size": 3.0, "mean_absolute_difference_in_changes_between_atoms_as_percent_of_their_mean_size": 4.8}, "PBEsol against HSE06": {"on_each_atom's_sign": {"agree": 1, "disagree": 0, "too_close_to_tell": 1}, "on_each_pair's_order": {"agree": 1, "disagree": 0}, "mean_difference": -0.02, "mean_absolute_difference_as_percent_of_the_mean_size": 12.1, "mean_absolute_difference_in_changes_between_atoms_as_percent_of_their_mean_size": 9.5}}, "median minutes for one hole on 32 CPUs, with each functional starting from the last one's orbitals": {"PBEsol": 4.5, "r²SCAN": 5.2, "HSE06": 20.6}, "run_times": ["single points of the ground state in VASP, in PBEsol, then r²SCAN, then HSE06, 2 runs (257 to 258 atoms): 1,633 to 2,171 s each on 32 vCPUs (Intel Xeon).", "single points with a core hole in VASP, in PBEsol, then r²SCAN, then HSE06, 12 runs (257 to 258 atoms): 1,286 to 2,900 s each on 32 vCPUs (AMD EPYC, Intel Xeon)."]}